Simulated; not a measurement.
{"formula": "CdV2O6", "space_group": "Pbcn", "property": "relaxed structure and formation energy", "method": {"name": "r²SCAN", "program": "dft", "known_error": "On oxides and halides in our tests, it missed measured formation enthalpies by 0.07 eV per atom and volumes by 1% on average. Its competing phases and elements may have used any of our builds. Put on one zero, their energies agreed within 0.13 meV per atom in nine of ten, but about one magnetic run in fifty ended in another state."}, "notes": ["A learned potential took the relaxation's first steps, and DFT finished it. No distortion of lower symmetry was looked for, except any that an order of spins or orbitals brings, so the crystal may be unstable against one.", "The hull is built from a list of measured and predicted phases of these elements, in the same method. Most of those were relaxed by a learned potential and then loosely by DFT, which in a few left the potential's cell as it was.", "In our tests the cohesive energies of 22 transition metals missed by 0.4 eV per atom on average, and a compound carries its elements' errors in proportion.", "A label such as O1 counts that element's sites, in the structure's order.", "The measured crystal that matches it was made under high pressure, and may be only metastable at normal pressure.", "The formation energy is relative to hcp Cd, bcc V and O₂ molecules.", "A real form can lie above another if it is made at high pressure or temperature. DFT can also misrank two forms, as r²SCAN puts rutile above anatase, and hcp Co above bcc.", "In our tests on thirteen oxides of pentavalent V, the gap in r²SCAN was from 13% narrower than the measured one to 30% wider, and more often wider."], "structure": {"cell": {"a": 14.141, "b": 5.76, "c": 4.891}, "sites": [["Cd", "4c", 0, 0.2184, 0.25], ["V", "8d", 0.1667, 0.3123, 0.7282], ["O", "8d", 0.0904, 0.117, 0.616], ["O", "8d", 0.1055, 0.4227, 0.017], ["O", "8d", 0.2467, 0.3484, 0.3974]], "relaxed_in": "r²SCAN", "before_relaxation": {"source": "a measured one from the Crystallography Open Database", "space_group": "Pbcn", "cell": {"a": 14.169, "b": 5.695, "c": 4.949}, "sites": [["Cd", "4c", 0, 0.2277, 0.25], ["V", "8d", 0.1669, 0.3133, 0.7226], ["O", "8d", 0.0914, 0.1134, 0.6127], ["O", "8d", 0.1038, 0.4225, 0.0083], ["O", "8d", 0.2455, 0.3514, 0.3843]]}}, "values": {"formation_energy_eV_per_atom": -2.28, "energy_above_hull_meV_per_atom": 22, "cohesive_energy_eV_per_atom": 5.33, "band_gap_eV": 2.62, "gap_is_direct": false, "least_direct_gap_eV": 2.65, "density_g_per_cm3": 5.17, "volume_Å3_per_atom": 11.07, "magnetic_order": "none", "dimensions_of_bonding": 3, "is_polar": false, "nearest_neighbours_Å": {"V–O": 1.65, "Cd–O": 2.22}, "neighbours": {"Cd": "8 O (6 at 2.22 to 2.41 and 2 at 2.86 Å) [2 more O at 3.40 Å]", "V": "6 O (5 at 1.65 to 2.04 and 1 at 2.40 Å) [VO₆ octahedron, uneven bonds, angles 70 to 105°]", "O1": "1 V at 1.65 Å and 2 Cd at 2.28 and 2.41 Å", "O2": "2 V at 1.77 and 2.04 Å and 2 Cd at 2.22 and 2.86 Å", "O3": "3 V (1 at 1.74, 1 at 1.99 and 1 at 2.40 Å, the nearest two 137° apart)"}, "shortest_distances_of_other_pairs_Å": {"V–V": 3.26, "Cd–V": 3.36, "Cd–Cd": 3.51}, "lowest_mixture_of_other_formulas": [{"formula": "Cd2V2O7", "space_group": "C2/m", "share_of_atoms": 0.611, "formation_energy_eV_per_atom": -2.172, "structure_is_from": "the Materials Project"}, {"formula": "V2O5", "space_group": "P4/n", "share_of_atoms": 0.389, "formation_energy_eV_per_atom": -2.478, "structure_is_from": "our own calculations"}], "energy_above_that_mixture_meV_per_atom": 11}, "measured": ["Measured at 293 K: a = 14.169 Å, b = 5.695 Å and c = 4.949 Å (Belik et al., Acta Crystallographica C, 2007; COD 2016016). That crystal was made under high pressure. The relaxed volume is 0.2% smaller. In the measured cell, the relaxed fractional coordinates put every atom within 0.07 Å of its measured place.", "Measured on CdV2O6 (C2/m): density 4280 kg/m³.", "Measured on V2CdO6 (C2/m): volume 12.01 Å³/atom (diffraction)."], "notes_on_the_results": {"notes": ["Through its 8 O, Cd shares edges with 4 Cd and 4 V, and corners with 4 V. Through its 6 O, V shares edges with 2 Cd and 2 V, and corners with 2 Cd and 4 V (V–O–V 127 to 137°).", "The crystal lies 22 meV per atom above another structure of this formula, one from the Materials Project in space group C2/m. That structure has a formation energy of −2.302 eV per atom and 13.5 Å³ per atom, and is listed with 9 atoms in its primitive cell. On its own mesh of k-points, that structure's gap is 2.9 eV in r²SCAN.", "The V₂O₅ in the mixture lies 12 meV per atom below a measured form, which is in space group Pmmn (COD 2020756).", "The relaxed crystal is itself among the listed phases, one from the Materials Project, and the Materials Project or the COD lists a sample in its space group.", "No moments survive from a start with parallel spins.", "The band gap is indirect, from Γ to a point near k = (0, 0.37, 0). The least direct gap lies at a point near k = (0, 0.3, 0). Here k is in the reciprocal axes of the conventional cell."]}, "run_times": {"relaxation_and_ground_state": ["The learned potential PET-OMat, first guess at the structure, which DFT may not use (36 atoms): 11 s on 4 vCPUs (AMD EPYC).", "r²SCAN single point (36 atoms, 24 k-points, spin-polarised): 19 s on 4 vCPUs (AMD EPYC).", "r²SCAN single point (36 atoms, 100 k-points): 15 s on 16 vCPUs (AMD EPYC).", "r²SCAN relaxation (36 atoms, 24 k-points, 9 steps): 17 s on 16 vCPUs (AMD EPYC).", "r²SCAN single point with band energies, 2 runs (36 atoms, 24 k-points): 10 s (bands at 34 k-points) and 13 s (bands at 47 k-points) on 16 vCPUs (AMD EPYC).", "Together these used 17 vCPU-minutes."]}}